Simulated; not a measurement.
{"formula": "InS", "space_group": "R3m", "property": "spin–orbit splittings at the band edges", "method": {"name": "r²SCAN with spin–orbit coupling", "program": "dft", "known_error": "In our tests on 11 semiconductors with no atom heavier than tellurium, r²SCAN's split-off energies were typically 5% under the measured ones (in Carrier and Wei, arXiv:cond-mat/0403409), while its gaps are usually too narrow, and its spin splittings have had only one test against measurement (Sakano et al., arXiv:1205.3005)."}, "notes": ["The bands, and so the gap, were made self-consistent with spin–orbit coupling, with no atom moved.", "Coordinates of k are in the reciprocal axes of the conventional cell.", "The remaining notes are on the crystal's structure and ground state.", "The gap in r²SCAN+rVV10 is typically 20 to 30% too narrow, by our tests."], "values": {"r²SCAN_gap_without_the_coupling_eV": 1.24, "r²SCAN_gap_with_the_coupling_eV": 1.24, "valence_top_at": "zone-boundary point k = (0, 0, 1.5)", "conduction_bottom_at": "zone-boundary point k = (0, 0, 1.5)", "valence_spin_splitting_meV": 0, "valence_spin_splitting_coefficient_α_eV_Å": "under 0.05", "conduction_spin_splitting_meV": 0, "conduction_spin_splitting_coefficient_α_eV_Å": "under 0.05"}, "measured": ["Measured on InS (orthorhombic, Pnnm): band gap 2.11 eV (single crystal, 10 K, optical absorption).", "Measured on InS (orthorhombic, Pnnm): band gap 1.9 eV.", "Measured on InS (orthorhombic, Pnnm): band gap 2.07 eV (4.2 K)."], "structure": {"cell": {"a": 3.869, "c": 24.354}, "sites": [["In", "3a", 0, 0, 0], ["In", "3a", 0, 0, 0.1146], ["S", "3a", 0, 0, 0.2853], ["S", "3a", 0, 0, 0.4959]], "relaxed_in": "r²SCAN+rVV10", "starting_structure": "a calculated one from the Open Quantum Materials Database"}, "ground_state": {"method": "r²SCAN+rVV10", "program": "dft", "energy_above_hull_meV_per_atom": 14, "magnetic_order": "none"}, "notes_on_the_results": {"notes": ["Without the coupling, neither edge is a threefold level that lies clear of the other bands, so no split-off energy is given.", "Spins at the valence edge: the band's two branches lie within 1 meV of each other. Near the zone-boundary point k = (0, 0, 1.5) they have no splitting that is linear in k, or one with a coefficient under 0.05 eV Å. The fit gives about 0.010, which is too small to be resolved here.", "Spins at the conduction edge: the band's two branches lie within 1 meV of each other. Near the zone-boundary point k = (0, 0, 1.5) they have no splitting that is linear in k, or one with a coefficient under 0.05 eV Å. The fit gives about 0.007, which is too small to be resolved here.", "The remaining notes are on the crystal's structure and ground state.", "The crystal lies 14 meV per atom above another structure of this formula, a measured one (COD 1540925) in space group Pnnm."]}, "run_times": {"this_property": ["r²SCAN single point, 2 runs (4 atoms): 6 s (100 k-points) and 9 s (432 k-points) on 4 vCPUs (AMD EPYC).", "r²SCAN single point with band energies, 2 runs (4 atoms, 100 k-points): 6 s (bands at 3 k-points) and 9 s (bands at 82 k-points) on 4 vCPUs (AMD EPYC).", "r²SCAN+SOC single point with band energies (4 atoms, 100 k-points, with a search for the band edges over many further k-points): 11 s on 16 vCPUs (AMD EPYC).", "Together these used 4.9 vCPU-minutes."]}}